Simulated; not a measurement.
{"formula": "C12H9ClMnN8", "space_group": "P-1", "property": "electric field gradients and quadrupole couplings", "method": {"name": "r²SCAN+rVV10", "program": "dft", "known_error": "In our tests on 74 crystals, none a known magnet or with a U, 83 quadrupole couplings lay typically 10% from the measured ones, but small ones can be far off, and in four salts with nearly degenerate d orbitals Fe's Mössbauer splittings were mostly 1.6 to 3 times too large."}, "notes": ["The gradients are for atoms at rest. Vzz is the tensor's principal value of largest size. A coupling is the size of eQVzz/h, for the isotope's tabulated quadrupole moment Q (Stone, IAEA, INDC(NDS)-0833, 2021). A site's number counts its element's sites in the structure's order.", "The gradients are those of the magnetic state, whose order, uneven filling of the orbitals or slight distortion can give a site a gradient or an asymmetry that the structure's symmetry forbids. Where it makes a site's atoms differ, the largest is given. An NQR line leaves out the hyperfine field of that order, which would split it.", "Our tests had no ²H, and no ¹⁴N in a molecule. Where water or a CH₃, NH₃ or NH₄ group turns, a measured coupling is an average, and can be far smaller.", "The remaining notes are on the crystal's structure and ground state.", "r²SCAN makes azides too stable beside N₂. So an azide can seem stable though the real one would release energy by giving off N₂.", "Without a U, the gap in r²SCAN+rVV10 of a compound with moments on an open d shell can be several times too narrow.", "r²SCAN+rVV10 can choose the wrong magnetic order, or give one to a crystal that really has none."], "caution": "Some of these results are doubtful; see the notes after them.", "values": {"sites": {"Mn": {"Vzz_1e21_V_per_m2": -2.12, "asymmetry": 0.74, "isotope": "55Mn", "quadrupole_coupling_size_MHz": 16.9, "highest_NQR_line_MHz": 4.67}, "C1": {"Vzz_1e21_V_per_m2": 2.49, "asymmetry": 0.22}, "C2": {"Vzz_1e21_V_per_m2": -2.61, "asymmetry": 0.36}, "C3": {"Vzz_1e21_V_per_m2": 2.64, "asymmetry": 0.21}, "C4": {"Vzz_1e21_V_per_m2": 3.07, "asymmetry": 0.05}, "C5": {"Vzz_1e21_V_per_m2": 3.73, "asymmetry": 0.33}, "C6": {"Vzz_1e21_V_per_m2": -3.61, "asymmetry": 0.63}, "C7": {"Vzz_1e21_V_per_m2": 2.77, "asymmetry": 0.26}, "C8": {"Vzz_1e21_V_per_m2": 2.46, "asymmetry": 0.83}, "C9": {"Vzz_1e21_V_per_m2": 3.21, "asymmetry": 0.14}, "C10": {"Vzz_1e21_V_per_m2": 3.57, "asymmetry": 0.72}, "C11": {"Vzz_1e21_V_per_m2": 4.25, "asymmetry": 0.09}, "C12": {"Vzz_1e21_V_per_m2": 2.99, "asymmetry": 0.16}, "N1": {"Vzz_1e21_V_per_m2": 6.43, "asymmetry": 0.1, "isotope": "14N", "quadrupole_coupling_size_MHz": 3.18, "highest_NQR_line_MHz": 2.46}, "N2": {"Vzz_1e21_V_per_m2": -0.84, "asymmetry": 0.27, "isotope": "14N", "quadrupole_coupling_size_MHz": 0.415, "highest_NQR_line_MHz": 0.339}, "N3": {"Vzz_1e21_V_per_m2": -7.68, "asymmetry": 0.21, "isotope": "14N", "quadrupole_coupling_size_MHz": 3.79, "highest_NQR_line_MHz": 3.05}, "N4": {"Vzz_1e21_V_per_m2": -1.87, "asymmetry": 0.71, "isotope": "14N", "quadrupole_coupling_size_MHz": 0.925, "highest_NQR_line_MHz": 0.858}, "N5": {"Vzz_1e21_V_per_m2": -7.62, "asymmetry": 0.16, "isotope": "14N", "quadrupole_coupling_size_MHz": 3.77, "highest_NQR_line_MHz": 2.97}, "N6": {"Vzz_1e21_V_per_m2": 4.2, "asymmetry": 0.27, "isotope": "14N", "quadrupole_coupling_size_MHz": 2.08, "highest_NQR_line_MHz": 1.7}, "N7": {"Vzz_1e21_V_per_m2": 4.59, "asymmetry": 0.09, "isotope": "14N", "quadrupole_coupling_size_MHz": 2.27, "highest_NQR_line_MHz": 1.75}, "N8": {"Vzz_1e21_V_per_m2": -0.79, "asymmetry": 0.18, "isotope": "14N", "quadrupole_coupling_size_MHz": 0.39, "highest_NQR_line_MHz": 0.31}, "H1": {"Vzz_1e21_V_per_m2": 2.85, "asymmetry": 0.08, "isotope": "2H", "quadrupole_coupling_size_MHz": 0.197, "highest_NQR_line_MHz": 0.152}, "H2": {"Vzz_1e21_V_per_m2": 2.78, "asymmetry": 0.09, "isotope": "2H", "quadrupole_coupling_size_MHz": 0.192, "highest_NQR_line_MHz": 0.148}, "H3": {"Vzz_1e21_V_per_m2": 2.86, "asymmetry": 0.05, "isotope": "2H", "quadrupole_coupling_size_MHz": 0.197, "highest_NQR_line_MHz": 0.15}, "H4": {"Vzz_1e21_V_per_m2": 2.52, "asymmetry": 0.07, "isotope": "2H", "quadrupole_coupling_size_MHz": 0.174, "highest_NQR_line_MHz": 0.134}, "H5": {"Vzz_1e21_V_per_m2": 2.85, "asymmetry": 0.06, "isotope": "2H", "quadrupole_coupling_size_MHz": 0.197, "highest_NQR_line_MHz": 0.15}, "H6": {"Vzz_1e21_V_per_m2": 2.84, "asymmetry": 0.06, "isotope": "2H", "quadrupole_coupling_size_MHz": 0.196, "highest_NQR_line_MHz": 0.15}, "H7": {"Vzz_1e21_V_per_m2": 2.74, "asymmetry": 0.07, "isotope": "2H", "quadrupole_coupling_size_MHz": 0.189, "highest_NQR_line_MHz": 0.145}, "H8": {"Vzz_1e21_V_per_m2": 2.91, "asymmetry": 0.06, "isotope": "2H", "quadrupole_coupling_size_MHz": 0.201, "highest_NQR_line_MHz": 0.154}, "H9": {"Vzz_1e21_V_per_m2": 2.81, "asymmetry": 0.05, "isotope": "2H", "quadrupole_coupling_size_MHz": 0.194, "highest_NQR_line_MHz": 0.148}, "Cl": {"Vzz_1e21_V_per_m2": 35.3, "asymmetry": 0.13, "Vzz_axis": "towards a neighbouring C", "isotope": "35Cl", "quadrupole_coupling_size_MHz": 69.7, "highest_NQR_line_MHz": 34.9}}}, "structure": {"cell": {"a": 7.184, "b": 9.774, "c": 10.199, "alpha": 99.81, "beta": 91.33, "gamma": 104.46}, "sites": [["Mn", "2i", 0.2168, 0.1212, 0.4799], ["C", "2i", 0.0499, 0.3381, 0.1417], ["C", "2i", 0.0351, 0.2408, 0.2296], ["C", "2i", 0.078, 0.8999, 0.8087], ["C", "2i", 0.0495, 0.7062, 0.9827], ["C", "2i", 0.1729, 0.4086, 0.418], ["C", "2i", 0.1813, 0.939, 0.9315], ["C", "2i", 0.1677, 0.8448, 0.0206], ["C", "2i", 0.2711, 0.4499, 0.5501], ["C", "2i", 0.3072, 0.5911, 0.6179], ["C", "2i", 0.405, 0.3795, 0.7262], ["C", "2i", 0.3927, 0.6254, 0.7467], ["C", "2i", 0.4413, 0.5176, 0.8016], ["N", "2i", 0.0475, 0.8962, 0.4136], ["N", "2i", 0.1043, 0.7983, 0.3574], ["N", "2i", 0.1296, 0.2767, 0.3579], ["N", "2i", 0.1582, 0.7031, 0.3032], ["N", "2i", 0.3214, 0.3457, 0.603], ["N", "2i", 0.3815, 0.063, 0.629], ["N", "2i", 0.4133, 0.0807, 0.3317], ["N", "2i", 0.4836, 0.9909, 0.6468], ["H", "2i", 0.1403, 0.4467, 0.1695], ["H", "2i", 0.0883, 0.976, 0.7418], ["H", "2i", 0.0352, 0.6333, 0.0531], ["H", "2i", 0.1358, 0.4938, 0.3747], ["H", "2i", 0.2461, 0.8798, 0.1174], ["H", "2i", 0.269, 0.6718, 0.5694], ["H", "2i", 0.4438, 0.2926, 0.7642], ["H", "2i", 0.49, 0.4599, 0.0986], ["H", "2i", 0.4229, 0.7346, 0.8012], ["Cl", "2i", 0.3304, 0.1117, 0.975]], "relaxed_in": "r²SCAN+rVV10", "starting_structure": "a measured one from the Crystallography Open Database"}, "ground_state": {"method": "r²SCAN+rVV10", "program": "dft", "energy_above_hull_meV_per_atom": 336, "magnetic_order": "antiferromagnetic"}, "notes_on_the_results": {"notes": ["By Löwdin's projections, Cl's p orbital along the axis of Vzz holds 1.28 electrons, and the two across it 1.94 each on average. These counts move charge from anions to cations, so they compare only between sites with like neighbours, and to about 0.03 electron. In our tests such counts followed large changes of a gradient, but not always those of about 10%.", "Where the asymmetry is near 1, Vzz's sign and axis say little.", "The remaining notes are on the crystal's structure and ground state.", "Its volume ends 8% smaller than in the measured structure from which it began. The calculation leaves out thermal and zero-point expansion."]}, "run_times": {"this_property": ["r²SCAN+rVV10 single point with electric field gradients (124 atoms, 36 k-points, spin-polarised): 3.6 min on 16 vCPUs (AMD EPYC).", "r²SCAN+rVV10 single point (124 atoms, 36 k-points, spin-polarised): 3.5 min on 16 vCPUs (AMD EPYC).", "Together these used 1.9 vCPU-hours."]}}